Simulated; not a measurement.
{"formula": "YbFe(PO4)2", "space_group": "C2/m", "property": "magnetic ground state among collinear orders", "method": {"name": "r²SCAN+U (U = 2.5 eV on Fe)", "program": "dft", "known_error": "On oxides and halides with a U in our tests, it told rightly whether a magnet has a net moment or is an antiferromagnet in 158 of 184, missed measured ordered moments by 0.3 μB on average, and gave an order to 10 of 11 that really have none."}, "notes": ["The moments are spins alone, and a site's is that within a sphere whose radius is about 0.4 of its atom's shortest bond.", "A label such as O1 counts that element's sites, in the structure's order.", "r²SCAN binds trivalent Yb too weakly, by about 0.6 eV for each Yb atom beyond its usual error, and divalent YbCl₂ by 0.4, in our tests against measurement. It also puts Yb's filled 4f levels too high, which narrows the gap of a compound of divalent Yb or closes it.", "Beside the open 4f shell of trivalent Ce, Eu or Yb, the gap in r²SCAN+U usually opens at the 4f levels, and was 4 to 8 times too narrow in our tests on five oxides."], "caution": "Some of these results are doubtful; see the notes after them.", "values": {"magnetic_order": "antiferromagnetic", "kind_of_order_is_decided_in_this_method": true, "net_moment_μB_per_formula_unit": 0.0, "site_moments_μB": {"Yb": [0.92, -0.92], "Fe": [3.99, -3.99], "O1": [0.09, -0.09], "O3": [0.06, -0.06]}, "list_of_orders": [{"order": "the ground state's order (spins opposed in half of the Fe–Fe pairs at 4.75 Å, none at 6.79 Å and none of the Fe–Yb pairs at 3.40 Å)", "energy_meV_per_magnetic_atom": -0.9}, {"order": "Fe opposed to Yb (spins opposed in none of the Fe–Fe pairs at 4.75 Å, none at 6.79 Å and all of the Fe–Yb pairs at 3.40 Å)", "energy_meV_per_magnetic_atom": 0}, {"order": "spins opposed in half of the Fe–Fe pairs at 4.75 Å, none at 6.79 Å and all of the Fe–Yb pairs at 3.40 Å", "energy_meV_per_magnetic_atom": 0.2}, {"order": "spins opposed in all of the Fe–Fe pairs at 4.75 Å, all at 6.79 Å and half of the Fe–Yb pairs at 3.40 Å", "energy_meV_per_magnetic_atom": 4.5}, {"order": "Fe opposed to Yb (spins opposed in none of the Fe–Fe pairs at 4.75 Å, none at 6.79 Å and all of the Fe–Yb pairs at 3.40 Å) with another filling of the orbitals", "energy_meV_per_magnetic_atom": 8.8}]}, "structure": {"cell": {"a": 7.916, "b": 5.279, "c": 6.79, "beta": 91.49}, "sites": [["Yb", "2a", 0, 0, 0], ["Fe", "2c", 0, 0, 0.5], ["P", "4i", 0.357, 0, 0.7341], ["O", "4i", 0.2386, 0, 0.5556], ["O", "4i", 0.2699, 0, 0.9312], ["O", "8j", 0.0297, 0.2581, 0.2714]], "relaxed_in": "r²SCAN+U (U = 2.5 eV on Fe)", "starting_structure": "a calculated one from the Alexandria database"}, "ground_state": {"method": "r²SCAN+U", "program": "dft", "energy_above_hull_meV_per_atom": 39}, "notes_on_the_results": {"notes": ["By their coarse meshes of k-points, the list's energies can be several meV off.", "Fe spins are opposed in half of the Fe–Fe pairs at 4.76 Å and in all at 5.28 Å. Yb spins are opposed in half of the Yb–Yb pairs at 4.76 Å and in all at 5.28 Å. The spins form alternating (110) layers, 4.4 Å apart.", "This is the lowest state found from ten collinear starts. The list's distances and energies, per Yb or Fe atom, are from rougher runs with fewer k-points, on the structure relaxed from parallel spins. With the two compared states relaxed and with the full k-points, this state lies 2.3 meV per Yb or Fe atom below the state that parallel spins led to. Some spins of a parallel start turned over by themselves, so there is no relaxed parallel state to compare with. The list leaves out further states, from +2.0 up.", "In its magnetic order, a distortion strains the crystal by up to 0.4%, which is averaged out in the structure that is given.", "A run that starts from free atoms' orbitals, with high parallel spins, ends instead in a metal with moments of 2.5 μB. Before DFT's relaxation, which may have begun from a structure that a learned potential had relaxed, that lies 77 meV per atom above the lowest state that a search of the orbitals finds.", "Its bands and formation energy have no values with spin–orbit coupling, since the run with it ended with other moments than the run without, which may or may not be the coupling's doing.", "The sizes of their spin moments in μB with the coupling, and in brackets without it, are: Yb 0.85 (0.92), Fe 3.99 (3.99)."]}}